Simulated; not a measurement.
{"film": "amorphous In–Ga–Zn oxide (In:Ga:Zn = 1:3:2)", "defect": "an oxygen vacancy", "method": "Plane-wave PAW DFT in VASP 6.6.1, with the potentials In_d, Ga_d_GW, Zn, O and H, at 450 eV, in a periodic amorphous cell of about 72 metal atoms, made self-consistent at the one k-point (¼, ¼, ¼). Each run begins with a rough one in PBEsol, which in a charged cell gives a BRMIX warning, as it starts from neutral atoms. Every run is a single point at a structure that r²SCAN relaxed in our DFT code, in a cell that a learned potential had quenched. A defect's structure is a minimum from a search about one site. It needn't be the lowest there, nor its charge the stable one. The cell has one defect for about 100 O, and a uniform background cancels any charge. Its O are matched to the perfect film's by the least movement, which also names any vacant site, and a distance from the defect is from the nearest of that site and its H. r²SCAN and LAK are meta-GGAs, and HSE06 is a screened hybrid. A quadrupole coupling, as NMR sees it, is C_Q = eQV_zz/h, where V_zz is the largest principal value in size of the electric field gradient at the nucleus, with the atoms at rest and no spin. η is that tensor's asymmetry, from 0 to 1, and near 1 the sign of C_Q means little. Q is 2.85783 for ²H, −25.58 for ¹⁷O, 772 for ¹¹⁵In, 107 for ⁷¹Ga and 122 for ⁶⁷Zn, in mb (Pyykkö, Mol. Phys. 116, 1328, 2018), the last good to 8%. The cores are frozen, so their polarisation is left out. The atoms described are any H, any hydroxyl's O, the nearest metal to any H on metal and, where electrons are trapped, the nearby metal or pair of metals whose spheres gain most s electrons in r²SCAN. Beside an H, those must also match the metals that hold the electrons in our DFT code. If that leaves no O or no metal, the most changed one is added, which is that within 4 Å whose 1s level the defect moves most, up or down. In, Ga and Zn count as bonded to O within 2.65, 2.35 and 2.5 Å, and to H within 2.45, 2.2 and 2.25, and H to O within 1.3.", "film's_making": "The film is modelled by 8 cubic, periodic and stoichiometric cells of 168 atoms, with no surface and no hydrogen of their own. A learned potential cooled each from a melt, at 10 K/ps from 1,900 to 700 K, at no pressure. r²SCAN relaxed the cells to zero pressure, though a cube keeps a shear stress of about 1 GPa, and aged them: it put a vacancy (neutral, and +2) or a proton at each O, or a hydride beside each metal atom, relaxed, undid that and relaxed again, and kept any form that was over 0.04 eV lower with no O–O or metal–metal bond. A wider search can still find lower ones. A sputtered or ALD film isn't made so, and its structure may differ.", "known_errors": "Against PySCF's r²SCAN with all electrons in 11 small molecules, the gradients at In, Ga and Zn were on average 10 to 12% too small with the usual potentials, and 2 to 4% with semicore ones, which free the next s and p shells. With either they were about 4% too small at O, and 3% too large at H. In four cells of amorphous InGaZnO₄, semicore potentials raised In's by 10%, Ga's by 9% and Zn's by 4%. No value here is corrected for that. In five defects' cells with the usual potentials, a cutoff of 600 eV or four k-points moved an element's in r²SCAN by under 1% on average. No larger cell was tried, and no second code has repeated a film.", "lab_check": "Against seven measured couplings of Zn, Ga and O in crystalline oxides and hydroxides, r²SCAN's median miss was 20%, which misses our bar of 15%, LAK's 20% and HSE06's 18%. r²SCAN's were 20 to 26% too small at three Ga, 43% at the one Zn, and up to 17% too large at three O. With semicore potentials, which we tried afterwards, its median miss was 18%. We found none at In or H, or in a film.", "series": "Quadrupole couplings: oxygen vacancies in amorphous In–Ga–Zn oxide (In:Ga:Zn = 1:3:2)", "cell": {"name": "cell 3, site 119", "atoms_with_no_defect": "In12 Ga36 Zn24 O96", "side_Å": 12.78, "film's_density_g/cm³": 5.48}, "charge": "0", "metals_about_the_vacant_site_in_the_perfect_film": "InGaZn", "atoms_within_4_Å_of_the_defect_or_described_below,_by_their_numbers_in_this_cell,_xyz_in_Å": "the vacant site: 0.00 0.00 0.00; Zn 69: -0.05 -0.12 -1.51; Ga 46: 0.96 -1.17 0.56; In 7: -1.78 1.54 0.75; O 107: -2.56 -0.19 -0.20; O 127: 1.53 1.41 -1.69; O 142: 1.21 -0.89 2.48; O 150: 2.66 -1.12 -0.56; Ga 44: 2.89 0.77 -0.60; Ga 14: -2.39 -1.97 0.28; O 145: -0.36 3.04 0.60; O 134: -1.49 0.57 -2.68; O 132: -0.93 1.36 2.67; O 113: 0.94 -3.00 0.54; Zn 66: -0.66 -0.73 3.08; O 146: -1.70 -1.95 1.95; O 137: 2.88 1.17 1.18; O 162: 0.91 -0.99 -3.05; Zn 57: 0.69 3.14 -1.05; Ga 38: -3.15 0.64 -1.77; O 165: -2.70 2.36 -1.25; Zn 50: 1.89 0.92 3.30; Zn 56: 2.43 -2.03 -2.30; O 136: -1.72 -3.43 -0.76", "nuclei": [{"nucleus": "¹⁷O of atom 107", "is": "the most changed O within 4 Å", "neighbours_(and_how_many_O_each_metal_has)": "Ga at 1.85 Å (4 O), Ga at 1.88 Å (4 O), In at 2.12 Å (5 O)", "from_the_defect_Å": 2.57, "in_the_perfect_film": "Ga at 1.84 Å (4 O), Ga at 1.88 Å (5 O), In at 2.15 Å (6 O)", "moved_from_there_Å": 0.17, "in_the_perfect_film_in_r²SCAN": {"C_Q_MHz": 5.2, "η": 0.66}, "C_Q_MHz": {"r²SCAN": 5.67, "LAK": 5.44, "HSE06": 5.88}, "η": {"r²SCAN": 0.57, "LAK": 0.57, "HSE06": 0.58}}, {"nucleus": "⁷¹Ga of atom 46", "is": "a metal with a share of the trapped electrons", "neighbours": "O at 1.84, 1.96 and 2.03 Å; nearest metal Zn at 2.53 Å", "from_the_defect_Å": 1.61, "in_the_perfect_film": "O at 1.84, 1.84, 1.89 and 1.95 Å; nearest metal Ga at 2.93 Å", "moved_from_there_Å": 0.4, "s_electrons_gained_in_r²SCAN": 0.13, "in_the_perfect_film_in_r²SCAN": {"C_Q_MHz": 18.6, "η": 0.23}, "C_Q_MHz": {"r²SCAN": -25.1, "LAK": -26.3, "HSE06": -26.1}, "η": {"r²SCAN": 0.85, "LAK": 0.81, "HSE06": 0.83}}], "other_atoms_within_4_Å": {"columns": "the atom (and its neighbours), its distance from the defect in Å, C_Q in MHz in the perfect film in r²SCAN, the same here in r²SCAN, LAK and HSE06, and η here in r²SCAN", "rows": ["Zn 69 (3 O) 1.51 51.8 20.8 -21.8 -21.8 0.97", "In 7 (5 O, was 6 O) 2.47 -177 -180 -178 -191 0.21", "O 127 (GaZn3, was GaZn2) 2.69 4.56 3.34 3.24 3.41 0.77", "O 142 (InGaZn2) 2.90 -2.36 -2.52 -2.43 -2.57 0.50", "O 150 (Ga2Zn2) 2.94 -2.43 -2.70 -2.59 -2.73 0.30", "Ga 44 (4 O) 3.05 18.8 16.9 17.1 17.9 0.48", "Ga 14 (4 O) 3.11 17.7 16.4 16.6 17.1 0.60", "O 145 (InGaZn) 3.12 4.45 4.77 4.40 5.04 0.60", "O 134 (Ga2Zn) 3.12 4.34 4.75 4.48 4.91 0.65", "O 132 (InGa2Zn) 3.14 -2.63 -2.81 -2.70 -2.95 0.08", "O 113 (In2Ga) 3.19 5.39 5.01 4.72 5.21 0.58", "Zn 66 (5 O) 3.24 18.9 -19.8 -20.0 -20.2 0.92", "O 146 (GaZn2) 3.24 -3.58 -3.58 -3.38 -3.75 0.96", "O 137 (Ga2Zn, was Ga2) 3.32 4.41 4.94 4.62 5.12 0.65", "O 162 (GaZn3) 3.34 3.00 -2.80 -2.69 -2.95 0.59", "Zn 57 (4 O) 3.38 13.8 8.0 8.1 8.2 0.42", "Ga 38 (4 O, was 5 O) 3.67 -24.6 -26.1 -26.2 -27.2 0.30", "O 165 (In2GaZn) 3.80 -2.26 -2.94 -2.75 -3.07 0.92", "Zn 50 (5 O, was 4 O) 3.91 13.4 -10.1 -10.4 -10.4 0.98", "Zn 56 (4 O) 3.91 19.4 16.4 16.8 16.7 0.45", "O 136 (In2Ga2) 3.92 3.89 3.41 3.23 3.51 0.94"]}, "run_times": ["r²SCAN ground state, with core levels and field gradients, in VASP, 2 runs (167 to 168 atoms): 550 to 757 s each on 16 vCPUs (AMD EPYC, Intel Xeon).", "LAK ground state, with core levels and field gradients, in VASP (167 atoms): 763 s on 16 vCPUs (Intel Xeon).", "HSE06 ground state, with core levels and field gradients, in VASP (167 atoms): 4,747 s on 16 vCPUs (AMD EPYC)."]}